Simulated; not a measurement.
{"series": "Permittivity and gap: perovskite SrZrO₃, as a (hkl) film at +2% biaxial strain", "what_changes": "the film's plane", "about": "These values are gathered from the members' own records, and the series may have further members that aren't given here. A pair of members is compared in the methods that have both. The methods disagree on it if two put it in opposite orders, each by more than any stated margin, and it's otherwise too close to tell if one is within that margin. Signs are counted likewise. A percentage is null where the mean size is within the margin. Agreement between methods doesn't show that they're right.", "quantities": [{"quantity": "1000 over the static permittivity normal to the film", "methods_and_checks": ["DFT in VASP at 0 K, in small ordered cells, from structures that the learned potential PET-MAD proposed. Each functional has its own relaxations. A ferroelectric cell's permittivity is that of one frozen domain. So a dopant or strain that makes it more polar can lower it here, and yet raise it at room temperature, by bringing the Curie point nearer. No such permittivity has a check against measurements. Of the checks against measurements that bear on such cells, r²SCAN+rVV10 passed 2 and missed 1, as the members' records say."], "members": [{"member": "(001)", "r²SCAN+rVV10": 31.3, "PBEsol": 28.9, "LDA": 32.5}, {"member": "(110)", "r²SCAN+rVV10": 29.7, "PBEsol": 27.0, "LDA": 30.3}, {"member": "(111)", "r²SCAN+rVV10": 28.4, "PBEsol": 25.8, "LDA": 29.5}], "agreement": {"margin": 0.4, "all methods": {"on_each_member's_sign": {"agree": 3, "disagree": 0}, "on_each_pair's_order": {"agree": 3, "disagree": 0}}, "PBEsol against r²SCAN+rVV10": {"on_each_member's_sign": {"agree": 3, "disagree": 0}, "on_each_pair's_order": {"agree": 3, "disagree": 0}, "mean_difference": -2.57, "mean_absolute_difference_as_percent_of_the_mean_size": 8.6, "mean_absolute_difference_in_changes_between_members_as_percent_of_their_mean_size": 10.3}, "LDA against r²SCAN+rVV10": {"on_each_member's_sign": {"agree": 3, "disagree": 0}, "on_each_pair's_order": {"agree": 3, "disagree": 0}, "mean_difference": 0.967, "mean_absolute_difference_as_percent_of_the_mean_size": 3.2, "mean_absolute_difference_in_changes_between_members_as_percent_of_their_mean_size": 20.7}}}, {"quantity": "1000 over the mean static permittivity", "methods_and_checks": ["DFT in VASP at 0 K, in small ordered cells, from structures that the learned potential PET-MAD proposed. Each functional has its own relaxations. A ferroelectric cell's permittivity is that of one frozen domain. So a dopant or strain that makes it more polar can lower it here, and yet raise it at room temperature, by bringing the Curie point nearer. No such permittivity has a check against measurements. Of the checks against measurements that bear on such cells, r²SCAN+rVV10 passed 2 and missed 1, as the members' records say."], "members": [{"member": "(001)", "r²SCAN+rVV10": 23.0, "PBEsol": 21.0, "LDA": 25.2}, {"member": "(110)", "r²SCAN+rVV10": 24.3, "PBEsol": 21.6, "LDA": 25.4}, {"member": "(111)", "r²SCAN+rVV10": 25.2, "PBEsol": 22.9, "LDA": 26.8}], "agreement": {"margin": 0.4, "all methods": {"on_each_member's_sign": {"agree": 3, "disagree": 0}, "on_each_pair's_order": {"agree": 2, "disagree": 0, "too_close_to_tell": 1}}, "PBEsol against r²SCAN+rVV10": {"on_each_member's_sign": {"agree": 3, "disagree": 0}, "on_each_pair's_order": {"agree": 3, "disagree": 0}, "mean_difference": -2.33, "mean_absolute_difference_as_percent_of_the_mean_size": 9.7, "mean_absolute_difference_in_changes_between_members_as_percent_of_their_mean_size": 31.8}, "LDA against r²SCAN+rVV10": {"on_each_member's_sign": {"agree": 3, "disagree": 0}, "on_each_pair's_order": {"agree": 2, "disagree": 0, "too_close_to_tell": 1}, "mean_difference": 1.63, "mean_absolute_difference_as_percent_of_the_mean_size": 6.8, "mean_absolute_difference_in_changes_between_members_as_percent_of_their_mean_size": 50.0}}}, {"quantity": "the permittivity between fields of ±1 MV/cm normal to the film", "methods_and_checks": ["DFT in VASP at 0 K, in small ordered cells, from structures that the learned potential PET-MAD proposed. Each functional has its own relaxations. For such cells it has no check against measurements."], "members": [{"member": "(001)", "r²SCAN+rVV10": 32.0, "PBEsol": 34.6, "LDA": 30.7}, {"member": "(110)", "r²SCAN+rVV10": 33.6, "PBEsol": 37.1, "LDA": 33.6}, {"member": "(111)", "r²SCAN+rVV10": 35.0, "PBEsol": 38.8, "LDA": 34.0}], "agreement": {"margin": 1.0, "all methods": {"on_each_member's_sign": {"agree": 3, "disagree": 0}, "on_each_pair's_order": {"agree": 2, "disagree": 0, "too_close_to_tell": 1}}, "PBEsol against r²SCAN+rVV10": {"on_each_member's_sign": {"agree": 3, "disagree": 0}, "on_each_pair's_order": {"agree": 3, "disagree": 0}, "mean_difference": 3.3, "mean_absolute_difference_as_percent_of_the_mean_size": 9.8, "mean_absolute_difference_in_changes_between_members_as_percent_of_their_mean_size": 40.0}, "LDA against r²SCAN+rVV10": {"on_each_member's_sign": {"agree": 3, "disagree": 0}, "on_each_pair's_order": {"agree": 2, "disagree": 0, "too_close_to_tell": 1}, "mean_difference": -0.767, "mean_absolute_difference_as_percent_of_the_mean_size": 2.3, "mean_absolute_difference_in_changes_between_members_as_percent_of_their_mean_size": 43.3}}}, {"quantity": "the gap, in eV", "methods_and_checks": ["DFT in VASP at 0 K, in small ordered cells, from structures that the learned potential PET-MAD proposed. Each functional has its own relaxations, but for the hybrids and any G₀W₀, which are on the r²SCAN+rVV10 structures. Of the checks against measurements that bear on such cells, HSE06 passed 1 and missed none, as the members' records say."], "members": [{"member": "(001)", "r²SCAN+rVV10": 4.18, "PBEsol": 3.65, "LDA": 3.69, "HSE06": 5.24, "dielectric-dependent hybrid": 5.66}, {"member": "(110)", "r²SCAN+rVV10": 4.14, "PBEsol": 3.61, "LDA": 3.64, "HSE06": 5.19, "dielectric-dependent hybrid": 5.61}, {"member": "(111)", "r²SCAN+rVV10": 4.15, "PBEsol": 3.62, "LDA": 3.68, "HSE06": 5.21, "dielectric-dependent hybrid": 5.63}], "agreement": {"margin": 0.02, "all methods": {"on_each_member's_sign": {"agree": 3, "disagree": 0}, "on_each_pair's_order": {"agree": 1, "disagree": 0, "too_close_to_tell": 2}}, "PBEsol against r²SCAN+rVV10": {"on_each_member's_sign": {"agree": 3, "disagree": 0}, "on_each_pair's_order": {"agree": 2, "disagree": 0, "too_close_to_tell": 1}, "mean_difference": -0.53, "mean_absolute_difference_as_percent_of_the_mean_size": 12.8, "mean_absolute_difference_in_changes_between_members_as_percent_of_their_mean_size": 0.0}, "LDA against r²SCAN+rVV10": {"on_each_member's_sign": {"agree": 3, "disagree": 0}, "on_each_pair's_order": {"agree": 1, "disagree": 0, "too_close_to_tell": 2}, "mean_difference": -0.487, "mean_absolute_difference_as_percent_of_the_mean_size": 11.7, "mean_absolute_difference_in_changes_between_members_as_percent_of_their_mean_size": 75.0}, "HSE06 against r²SCAN+rVV10": {"on_each_member's_sign": {"agree": 3, "disagree": 0}, "on_each_pair's_order": {"agree": 2, "disagree": 0, "too_close_to_tell": 1}, "mean_difference": 1.06, "mean_absolute_difference_as_percent_of_the_mean_size": 25.4, "mean_absolute_difference_in_changes_between_members_as_percent_of_their_mean_size": 25.0}, "dielectric-dependent hybrid against r²SCAN+rVV10": {"on_each_member's_sign": {"agree": 3, "disagree": 0}, "on_each_pair's_order": {"agree": 2, "disagree": 0, "too_close_to_tell": 1}, "mean_difference": 1.48, "mean_absolute_difference_as_percent_of_the_mean_size": 35.5, "mean_absolute_difference_in_changes_between_members_as_percent_of_their_mean_size": 25.0}}}]}